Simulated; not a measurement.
{"formula": "Ba2BiPaS6", "space_group": "C2/m", "property": "Bader charges", "method": {"name": "r²SCAN+rVV10, with Bader's analysis of the density", "program": "our DFT code", "known_error": "In our tests on over 100 crystals, our DFT code's and VASP's mean charges of an element differed by 0.01 e in the median, and by about 0.3 e at most, in perchlorates, where our DFT code's match a calculation with all the electrons."}, "notes": ["A Bader charge is not an oxidation state: in a salt it's usually smaller, and in an alloy it also counts how the atoms share the space.", "Our own script averages the atoms' charges, and gives any maximum of the density on a bond between two like atoms of a non-metal or metalloid to those atoms.", "The values leave out spin–orbit coupling.", "The remaining notes are on the crystal's structure and ground state.", "Few compounds of Pa have been made, so a missing competing phase is likelier than usual.", "Without spin–orbit coupling, the gap in r²SCAN+rVV10 of a compound of Pb, Bi or Po can be far wider than the real one, as it is in PbTe and Bi₂Te₃.", "With spin–orbit coupling a gap in r²SCAN+rVV10 is usually too narrow, so it needn't be nearer the real one than the gap without."], "structure": {"cell": {"a": 12.702, "b": 7.29, "c": 7.507, "beta": 125.64}, "sites": [["Ba", "4i", 0.2501, 0, 0.7346], ["Bi", "2a", 0, 0, 0], ["Pa", "2d", 0, 0.5, 0.5], ["S", "4i", 0.2578, 0, 0.1573], ["S", "8j", 0.0574, 0.2535, 0.3154]], "relaxed_in": "r²SCAN+rVV10", "starting_structure": "a calculated one from the Alexandria database"}, "values": {"mean_charges_e": {"Ba": 1.54, "Bi": 1.45, "Pa": 2.32, "S": -1.14}, "mean_basin_volumes_Å3": {"Ba": 28.5, "Bi": 20.7, "Pa": 18.4, "S": 31.1}}, "ground_state": {"method": "r²SCAN+rVV10", "program": "our DFT code", "energy_above_hull_meV_per_atom": 5, "magnetic_order": "none"}, "run_times": {"this_property": ["Our DFT code, r²SCAN+rVV10 single point with Bader charges (10 atoms, 5×5×5 k-mesh): 53 s on 4 vCPUs (Intel Xeon)."]}}